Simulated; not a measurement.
{"formula": "Cr4RuPd", "space_group": "F-43m", "property": "optical response and colour of a metal", "method": {"name": "r²SCAN", "program": "dft", "known_error": "In our tests on 21 metals, its reflectance near 633 nm missed the measured one by 4 percentage points in the median, but by 19 to 28 in copper, TiN and AuAl₂, and in an earlier test by 38 in VN."}, "notes": ["The spectrum is that of independent particles, without local fields or spin–orbit coupling. The free electrons' damping isn't calculated, but taken as 0.1 eV. The transitions between bands are smeared by 0.1 eV, and their lifetimes, which would smooth peaks and dips, are left out.", "A reflectance is a flat surface's at normal incidence, and the colour is that of its mirror reflection in daylight. They and ε are means over polarisations. The film is free-standing and has that mean ε, and the sunlight is AM1.5G. The sphere is far smaller than the wavelength, and a value for a range is a mean over photon energy.", "The lowest plasmon is taken as the first energy at which ε₁ rises through zero with an ε₂ under 2, or under 5 if that zero is sharp. The strongest peak of energy loss can lie far higher. Over 8 eV ε₁ often grazes zero, so the plasmon can be many eV wide, and another zero could have counted. Its energy hasn't been tested against measurement."], "values": {"unscreened_plasma_energy_of_free_electrons_eV": 3.44, "lowest_plasmon_eV": 10.83, "interband_onset_eV": null, "reflectance_percent": {"450 nm": 68, "550 nm": 68, "633 nm": 65, "650 nm": 64}, "permittivity_at_633_nm": {"ε1": 7.1, "ε2": 47}, "interband_ε2": {"0.5 eV": 119, "0.75 eV": 120, "1 eV": 78, "1.25 eV": 39, "1.5 eV": 44, "2 eV": 48, "3 eV": 26, "5 eV": 9.0}, "colour_CIELAB": {"L*": 86, "a*": -1, "b*": -1, "C*": 1}, "sunlight_absorbed_by_an_opaque_piece_percent": 32, "daylight_through_a_10_nm_film_percent": 8, "absorption_of_a_small_sphere_in_water_um2_per_um3": {"400 to 700 nm": 6.9, "700 to 1350 nm": 3.0}, "mean_interband_ε2_from_800_to_2500_nm": 78}, "structure": {"cell": {"a": 6.654}, "sites": [["Cr", "16e", 0.6233, 0.6233, 0.6233], ["Ru", "4a", 0, 0, 0], ["Pd", "4c", 0.25, 0.25, 0.25]], "relaxed_in": "r²SCAN", "starting_structure": "a calculated one from the Alexandria database"}, "ground_state": {"method": "r²SCAN", "program": "dft", "energy_above_hull_meV_per_atom": 307, "magnetic_order": "none"}, "notes_on_the_results": {"notes": ["The mean ε₁ first rises through zero at 0.31 eV, but with an ε₂ of 144 that is too damped to count as a plasmon. The lowest zero that is sharp, or has little loss, is the plasmon at 10.83 eV.", "The mean ε₂ of the transitions between bands is already over 1 at 0.3 eV, the lowest energy that is looked at, so no onset is given. A clear window, in which it stays under 1 just above the plasmon, is looked for only where the plasmon lies under 5 eV.", "The absorption of a small sphere of it in water has no strong, clear peak between 0.5 and 5 eV, but rises to 45 μm² per μm³ by 5 eV. The sphere's plasmon needs ε₁ near −3.5 and a small ε₂."]}, "run_times": {"this_property": ["r²SCAN single point with independent-particle optics (6 atoms, 9×9×9 k-mesh, 101 bands, k·p interpolation between the k-points): 34 s on 4 vCPUs (Intel Xeon)."]}}